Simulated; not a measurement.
{"formula": "CsBa2SnS4Cl", "space_group": "P2_1/c", "property": "relaxed structure and ground state", "method": {"name": "r²SCAN+D3", "program": "dft", "in_general": "The crystal is relaxed with density functional theory in a plane-wave PAW code, using r²SCAN+D3, with spin. That is r²SCAN, a meta-GGA functional, with the D3(BJ) correction for dispersion forces. DFT starts from a learned potential's guess (PET-MAD or PET-OMat) where that lies near the starting structure, and from the starting structure too where the guess goes far. A few collinear magnetic orders are tried wherever a moment survives, and the relaxation keeps the starting symmetry unless such an order lowers it. All this is at 0 K, for perfectly ordered crystals, without zero-point energy, spin–orbit coupling or a Hubbard U. D3 adds an attraction between pairs of atoms, whose strength goes by their elements and their numbers of neighbours. It is used with Becke–Johnson damping and without its three-body term. D4 has one, but its pair terms differ too, since they depend on charges and have other fitted numbers. In the binding between layers, chains or molecules, that difference outweighed the triples in about half of 38 crystals that we compared. For some elements the pairs' strength can change abruptly with the number of neighbours, which put steps of up to 75 meV per atom in the energies of their measured crystals as we scaled the cells. Such steps turned up with Cr, Mn, Fe, Co, Ni, Ge, Mo, Tc, Ru, Pd, In, Sn, W, Re, Tl and Pb, though seldom with some of them."}, "notes": ["The dispersion term of r²SCAN+D3 can change abruptly with an atom's number of neighbours. As we scaled measured crystals' cells, this put steps of up to 6 meV per atom in the energies of some with Sn. We didn't check this crystal or its elements' references for such a step. One could make its cell and energy wrong."], "values": {"volume_Å3_per_atom": 30.8, "density_g_per_cm3": 4.13, "formation_energy_eV_per_atom": -1.867, "band_gap_eV": 3.16, "least_direct_gap_eV": 3.17, "magnetic_order": "none"}, "structure": {"cell": {"a": 9.988, "b": 8.84, "c": 12.561, "beta": 90.78}, "sites": [["Cs", "4e", 0.0216, 0.0848, 0.3278], ["Ba", "4e", 0.2474, 0.603, 0.4769], ["Ba", "4e", 0.4797, 0.0943, 0.3217], ["Sn", "4e", 0.258, 0.188, 0.5993], ["S", "4e", 0.0604, 0.1751, 0.0581], ["S", "4e", 0.2813, 0.1272, 0.7846], ["S", "4e", 0.2835, 0.5384, 0.9991], ["S", "4e", 0.4463, 0.158, 0.0621], ["Cl", "4e", 0.2836, 0.6708, 0.7257]], "relaxed_in": "r²SCAN+D3", "starting_structure": "a measured one from the Crystallography Open Database", "before_relaxation": {"space_group": "P2_1/c", "cell": {"a": 9.946, "b": 8.793, "c": 12.532, "beta": 90.75}, "sites": [["Cs", "4e", 0.0214, 0.0842, 0.3283], ["Ba", "4e", 0.2477, 0.602, 0.4766], ["Ba", "4e", 0.4796, 0.0921, 0.3224], ["Sn", "4e", 0.2576, 0.1886, 0.5996], ["S", "4e", 0.0596, 0.1749, 0.0592], ["S", "4e", 0.2813, 0.1278, 0.7847], ["S", "4e", 0.2826, 0.5386, 0.9997], ["S", "4e", 0.4465, 0.1598, 0.0626], ["Cl", "4e", 0.2836, 0.6718, 0.726]]}}, "measured": ["Measured at 153 K: a = 9.946 Å, b = 8.793 Å, c = 12.532 Å and β = 90.75° (Li et al., Journal of Solid State Chemistry, 2015; COD 1561913). The relaxed volume is 1.2% larger. In the measured cell, the relaxed fractional coordinates put every atom within 0.03 Å of its measured place."], "notes_on_the_results": {"notes": ["Relaxed CsBa₂SnS₄Cl: space group P2_1/c, 36 atoms in the primitive cell, 30.80 Å³ per atom, 4.13 g/cm³", "Neighbours: Cs has 7 S at 3.51 to 3.98 Å, 2 Cl at 3.70 and 3.79 Å and 1 Sn at 3.81 Å. Ba1 has 6 S at 3.14 to 3.26 Å and 2 Cl at 3.20 and 3.76 Å. Ba2 has 6 S at 3.19 to 3.75 Å, 2 Cl at 3.21 and 3.27 Å and 1 Sn at 3.74 Å [1 more S at 4.19 Å]. Sn has 4 S (2 at 2.37, 1 at 2.38 and 1 at 2.40 Å) [SnS₄ tetrahedron, angles 105 to 114°]. S1 has 1 Sn at 2.37 Å, 2 Ba at 3.16 and 3.26 Å and 3 Cs (1 at 3.51, 1 at 3.61 and 1 at 3.98 Å). S2 and S3 have 1 Sn at 2.38 to 2.40 Å, 3 Ba at 3.18 to 3.38 Å and 2 Cs at 3.54 to 3.81 Å. S4 has 1 Sn at 2.37 Å and 4 Ba (3 at 3.14 to 3.32 and 1 at 3.75 Å). Cl has 4 Ba (3 at 3.20 to 3.27 and 1 at 3.76 Å) and 2 Cs at 3.70 and 3.79 Å.", "Formation energy: −1.867 eV per atom, from bcc Cs (space group Im-3m), bcc Ba (space group Im-3m), grey Sn (space group Fd-3m), orthorhombic S₈ (space group Fddd) and Cl₂ molecules.", "Magnetism: no moments survive from a start with parallel spins.", "Band gap (r²SCAN+D3): 3.16 eV, indirect, from Γ to a point near k = (0, 0.46, 0). The least direct gap is 3.17 eV, at Γ. Here k is in the reciprocal axes of the conventional cell."]}, "run_times": {"this_calculation": ["The learned potential PET-MAD, first guess at the structure, which DFT may not use (36 atoms): 11 s on 4 vCPUs (Intel Xeon).", "r²SCAN+D3 single point, 2 runs (36 atoms): 20 s (36 k-points) and 21 s (12 k-points, spin-polarised) on 16 vCPUs (Intel Xeon).", "r²SCAN+D3 relaxation (36 atoms, 12 k-points, 5 steps): 21 s on 16 vCPUs (Intel Xeon).", "r²SCAN+D3 single point with band energies, 5 runs (36 atoms, 12 k-points): from 17 s (bands at 12 k-points) to 52 s (bands at 56 k-points) on 16 vCPUs (Intel Xeon), summing to 2.4 min.", "s-dftd3, D3 dispersion energies at several volumes (36 atoms): 1 s on 4 vCPUs (Intel Xeon).", "Together these used 55 vCPU-minutes."]}}